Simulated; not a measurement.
{"formula": "Al2W3O12", "space_group": "Pbcn", "property": "the elastic constants, and the bulk, shear and Young's moduli, in a hybrid", "method": {"name": "small strains in a hybrid, starting from the crystal as relaxed in B3LYP", "program": "dft", "run_in": "B3LYP", "as_run": ["The DFT code strained the relaxed crystal in B3LYP. Its stresses are corrected for a coarse k-mesh by runs of r²SCAN."], "in_general": "The crystal is strained slightly along each independent direction, in the hybrid that relaxed it and its own magnetic order. Each cell's atoms are relaxed on a coarse k-mesh, and r²SCAN's change of stress on a fine one corrects for that, except in a magnetic or correlated insulator, or where a strain nearly closes r²SCAN's gap. The moduli are Hill's means at 0 K. The DFT code relaxes the crystal and each strained cell's atoms, and gives the stresses. Our own scripts combine them and fit the constants."}, "notes": ["The DFT code strained the relaxed crystal in B3LYP. Its stresses are corrected for a coarse k-mesh by runs of r²SCAN."], "values": {"bulk_modulus_in_GPa": 75, "shear_modulus_in_GPa": 43, "Young's_modulus_in_GPa": 108}, "structure": {"cell": {"a": 12.827, "b": 9.153, "c": 9.228}, "sites": [["Al", "8d", 0.1179, 0.2502, 0.0318], ["W", "4c", 0, 0.5275, 0.25], ["W", "8d", 0.1443, 0.1083, 0.3865], ["O", "8d", 0.0235, 0.1858, 0.4384], ["O", "8d", 0.0704, 0.3608, 0.8724], ["O", "8d", 0.0893, 0.4145, 0.1545], ["O", "8d", 0.1397, 0.0834, 0.9145], ["O", "8d", 0.1618, 0.1442, 0.1986], ["O", "8d", 0.2458, 0.1864, 0.4922]], "relaxed_in": "B3LYP", "starting_structure": "a calculated one from the Materials Project"}, "notes_on_the_results": {"notes": ["Elastic constants in GPa (atoms relaxed under strains of about 1%, x along a and y in the plane of a and b): C₁₁ = 107, C₁₂ = 34.8, C₁₃ = 40.3, C₂₂ = 155, C₂₃ = 64.5, C₃₃ = 150, C₄₄ = 51.4, C₅₅ = 35.9, C₆₆ = 39.8.", "A polycrystal, by Hill's mean: bulk modulus 74.8 GPa, shear modulus 43.0 GPa, Young's modulus 108 GPa, Poisson's ratio 0.26.", "Held at B3LYP's lattice and not its own, and with its atoms relaxed, r²SCAN gives a bulk modulus of 68.1 GPa and a shear modulus of 43.2 GPa."]}, "run_times": {"this_calculation": ["r²SCAN relaxation in a fixed cell for the elastic constants, 7 runs (68 atoms, 24 k-points): from 45 s (5 steps) to 2.1 min (6 steps) on 16 vCPUs, summing to 9.7 min.", "B3LYP relaxation in a fixed cell for the elastic constants, 6 runs (68 atoms, 2 k-points): from 18 s (3 steps) to 27 s (4 steps) on 16 vCPUs (AMD EPYC), summing to 2.4 min.", "r²SCAN single point for the elastic constants, 6 runs (68 atoms, 2 k-points): 13 s each on 4 vCPUs (AMD EPYC), summing to 78 s.", "r²SCAN single point for the elastic constants, 6 runs (68 atoms, 24 k-points): 15 to 19 s each on 16 vCPUs (AMD EPYC), summing to 1.7 min.", "Together these used 3.8 vCPU-hours."]}}